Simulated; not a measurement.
{"formula": "Li7PtO6", "space_group": "R3", "property": "band gap", "method": {"name": "HSE06, without phonons or spin–orbit coupling", "program": "dft", "known_error": "In our one test on a magnet of a 4d or 5d metal HSE06's gap was about 2 eV wider than the measured one, and in 44 magnetic insulators of 3d metals it missed by 0.7 eV on average."}, "notes": ["The least direct gap is taken within one spin.", "HSE06's band edges were sought on its k-mesh, at points where the ground state's bands lie at or near their edges, and where its own levels pointed to a narrower gap. So a place that symmetry doesn't fix is usually taken from those bands, and is only rough.", "HSE06 with spin–orbit coupling isn't set up here for magnets.", "Spin–orbit coupling, which is left out, may change this gap.", "Coordinates of k are in the reciprocal axes of the conventional cell.", "The remaining notes are on the crystal's structure and ground state.", "Without a U, r²SCAN can turn an insulating oxide or halide with moments into a metal.", "The magnetic orders were compared without spin–orbit coupling, which is strong on Pt, and can change which is lowest.", "r²SCAN can give a metal moments that are too large, or that the real one lacks, and can choose the wrong order."], "caution": "Some of these results are doubtful; see the notes after them.", "structure": {"cell": {"a": 5.532, "c": 14.153}, "sites": [["Li", "3a", 0, 0, 0], ["Li", "9b", 0.0102, 0.2838, 0.5689], ["Li", "9b", 0.0112, 0.6246, 0.4556], ["Pt", "3a", 0, 0, 0.3456], ["O", "9b", 0.0442, 0.3721, 0.0946], ["O", "9b", 0.0504, 0.7008, 0.9311]], "relaxed_in": "r²SCAN", "starting_structure": "a calculated one from the Open Quantum Materials Database"}, "values": {"band_gap_eV": 0.22, "gap_type": "indirect", "valence_top_at": "near k = (0.42, 0, 1.17)", "conduction_bottom_at": "Γ", "least_direct_gap_eV": 0.63, "least_direct_gap_at": "near k = (0.07, 0, 0.02)", "band_gap_with_spin_orbit_eV": null, "sizes_of_the_largest_moments_within_atomic_spheres_μB": {"Pt": 0.39}}, "ground_state": {"method": "r²SCAN", "program": "dft", "energy_above_hull_meV_per_atom": 29, "band_gap_eV": 0.0, "band_gap_with_spin_orbit_eV": 0.0, "magnetic_order": "ferromagnetic"}, "notes_on_the_results": {"notes": ["Both edges belong to the minority spin.", "HSE06 can hold up moments and open a false gap in a compound of a 4d or 5d metal that is really a metal, as many ruthenates and molybdates are.", "The remaining notes are on the crystal's structure and ground state.", "The Pt ions lie on a symmetry axis and, by a rough count from the net moment, may have their d level partly filled. Uniform strains that split it led to no clearly lower state, but no run started from a Jahn–Teller distortion that alternates from ion to ion. So r²SCAN could have missed a gap that needs such a distortion, or an order of the orbitals or charges.", "The ground state's Fermi level lies about 0.3 eV below a gap of about 2.5 eV, with 1 hole between them for every 14 atoms.", "Spin–orbit coupling takes the ground state's density of states at the Fermi level from 0.34 to 0.47 per eV per atom.", "Spin–orbit coupling takes the ground state's largest spin moment from 0.31 to 0.15 μB."]}, "run_times": {"this_property": ["HSE06 single point with band energies, 5 runs (14 atoms, 5×5×5 k-mesh, spin-polarised): from 55 s (bands at 15 k-points) to 80 s (bands at 3 k-points) on 16 vCPUs (Intel Xeon), summing to 5.7 min.", "PBEsol+U single point, 6 runs (14 atoms, 25 k-points, spin-polarised): 5 to 15 s each on 4 vCPUs (Intel Xeon), summing to 56 s.", "PBEsol+U search for the lowest filling of the orbitals (14 atoms, 25 k-points, spin-polarised, light settings): 4 s on 4 vCPUs (Intel Xeon).", "Together these used 95 vCPU-minutes."]}}